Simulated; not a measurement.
{"material": "amorphous SiO₂/largely crystalline HfO₂ with an oxide layer of 75% Ca and 25% Li", "family": "dipole layers between amorphous silica and largely crystalline hafnia", "design": {"dopant": "Ca", "codopant": "Li", "share": 25}, "added_cations_1e14_per_cm2": {"Ca": 5.44, "Li": 1.81}, "method": "Learned potentials made this structure. NEP89 quenched the two films, and PET-MAD relaxed them, and then, with every mass set to 25 u, melted the middle of the stack at 5000 K, held it at 3200 K for 4.5 ps, cooled it to 1400 K in 9 ps and then to 100 K, and relaxed it. r²SCAN at 500 eV (PAW, Γ point, dipole correction) then relaxed it for up to 12 steps, towards 0.12 eV/Å. Atoms tagged 0 stayed where the potentials put them, and those tagged 2 moved as one body. The undoped stacks' and crystalline oxides' values were calculated beforehand in the DFT code, with the same PAW files. A threshold shift is the vacuum step of a blank, which is the same stack with a layer of HfO₂, less this stack's.", "check_against_measurements": "This method missed its check: for six elements, differences between mean shifts were 0.32 V off, where 0.25 was allowed and predicting no change gives 0.44. That supports a large change's direction, and not its size. The other quantities are unchecked. No measured shift was compared for Ca. No measured shift was compared for Li.", "limits": "There is no silicon channel, gate metal or fixed charge, and the layer was put at the interface by hand. The potentials have no explicit long-range electrostatics. PET-MAD's energies favour large dipoles more than r²SCAN's do, so it probably exaggerates differences between layers. The slab's free faces can set its gap. The melt's height is fixed by an assumed volume for each oxide, which the added thickness mostly repeats.", "note": "This is one small glass. Its step scatters from glass to glass by 0.6 to 1.2 V, depending on the layer, so only the mean of many is a prediction. A state's shares are as the DFT code divides it among the atoms, and another division would give other shares.", "zero_of_the_shifts": "The blank only adds HfO₂ to HfO₂, which should shift nothing, yet its vacuum step lies 0.26 ± 0.05 V from that of the stack with no layer, for an unknown cause. So the zero of these shifts is unsure by about that much, and those from the blank were mostly more negative than the measured ones.", "threshold_shift_of_all_cells_V": {"mean": -0.834, "standard_error": 0.082, "cells": 124, "mean_from_the_stack_with_no_layer": -0.563}, "r2SCAN": {"vacuum_step_hafnia_less_silica_eV": -1.524, "slab_gap_eV": 3.972, "highest_filled_state_shares": {"Si": 0.03, "O": 0.95, "Hf": 0.0, "Ca": 0.02, "Li": 0.0}, "lowest_empty_state_shares": {"Si": 0.0, "O": 0.39, "Hf": 0.61, "Ca": 0.0, "Li": 0.0}, "threshold_shift_V": -0.26, "largest_force_left_eV_per_angstrom": 0.106, "dopants": {"Ca": {"effective_coordination_number": 4.52, "oxygen_bond_angstrom": 2.323, "share_of_its_oxygens_on_Si": 0.65, "share_of_its_oxygens_on_Hf": 0.5}, "Li": {"effective_coordination_number": 3.25, "oxygen_bond_angstrom": 1.971, "share_of_its_oxygens_on_Si": 0.71, "share_of_its_oxygens_on_Hf": 0.71}}, "Si_O_Si_bridges": 40, "oxygens_on_one_Si": 17, "O_O_bonds": 0}, "structure_from_the_learned_potentials": {"cell_angstrom": [10.5, 10.5, 29.0], "elements": "Si Si Si O O Si O Si O O O O O Si O Si O Si O O O Si O O Si O O O O O Si Si Si O Si Si O Si O O O O Si O Si O O O O O Si Si O O O Si Si O O O Si O O Si O O O O O O O O O O Hf O Hf Hf Hf O O Hf O O O O O O Hf Hf O Hf Hf O O Hf Hf O O Hf Hf Hf O O O Hf O Hf O Hf Hf O O O O O Hf O O Hf O O O O O O O O O O Hf O O O O O Hf O O Hf O O O Hf O O O O O Ca Li Ca Ca O Ca Li Ca Ca O", "tags": "011111111000010101011101111100100011001111100111110000000001000010010111211122221121122112212122121221212111221211121122111121211211222121222221111111111111111", "positions_angstrom": [[6.223, 4.49, 6.852], [6.019, 4.409, 9.948], [8.308, 2.629, 11.052], [2.344, 1.97, 11.707], [9.173, 6.172, 14.733], [1.082, 5.718, 11.179], [0.86, 5.029, 9.742], [9.32, 7.554, 11.854], [10.197, 6.137, 11.935], [4.187, 0.811, 6.202], [7.568, 8.087, 6.304], [6.368, 3.982, 8.38], [7.666, 4.291, 6.104], [2.58, 4.178, 15.382], [9.73, 7.758, 7.785], [3.222, 0.612, 11.76], [4.166, 2.169, 8.396], [5.577, 7.95, 13.693], [9.373, 4.705, 8.039], [8.287, 2.321, 12.628], [2.922, 0.876, 17.762], [7.98, 2.272, 16.59], [4.89, 8.663, 6.657], [10.399, 8.674, 11.36], [9.353, 7.752, 14.747], [7.335, 3.869, 10.748], [8.32, 8.344, 15.858], [5.591, 7.524, 12.102], [3.679, 10.112, 8.495], [10.27, 10.38, 7.512], [7.277, 10.323, 9.684], [9.988, 9.17, 8.526], [6.169, 7.696, 7.113], [6.127, 0.39, 8.677], [6.52, 7.588, 10.461], [1.821, 3.062, 12.787], [9.416, 6.224, 5.755], [9.2, 7.764, 6.25], [9.691, 3.079, 10.28], [1.906, 4.643, 12.126], [0.988, 4.516, 15.665], [8.091, 7.259, 10.878], [1.367, 8.672, 10.681], [8.571, 9.499, 9.203], [10.389, 3.931, 9.051], [1.948, 7.119, 10.947], [7.74, 1.164, 10.498], [4.737, 3.887, 10.739], [0.397, 2.63, 13.286], [4.06, 8.149, 14.327], [9.216, 4.729, 6.409], [3.746, 9.859, 6.875], [6.428, 7.874, 8.736], [5.076, 3.48, 6.247], [2.205, 9.547, 6.335], [0.645, 10.102, 6.179], [0.906, 2.618, 6.51], [0.977, 9.071, 9.146], [0.717, 1.18, 5.707], [5.9, 6.033, 10.254], [3.995, 2.358, 6.776], [5.842, 6.102, 6.814], [2.51, 2.918, 6.384], [4.596, 0.791, 9.158], [4.483, 0.816, 10.738], [0.59, 2.769, 8.13], [10.373, 3.712, 5.833], [2.336, 9.791, 11.336], [10.183, 8.895, 5.484], [0.39, 8.254, 15.003], [6.562, 9.334, 10.777], [2.812, 3.153, 14.096], [9.764, 4.69, 21.694], [7.905, 0.933, 15.64], [6.825, 9.752, 16.055], [9.705, 4.66, 18.566], [1.015, 0.555, 21.987], [6.264, 8.463, 23.084], [2.76, 3.217, 23.086], [6.264, 9.937, 21.695], [6.418, 9.314, 14.018], [9.557, 2.862, 19.439], [6.263, 1.965, 21.501], [0.931, 0.786, 19.882], [4.984, 0.101, 16.009], [4.512, 1.92, 23.459], [1.014, 1.925, 23.459], [4.549, 0.702, 19.816], [6.408, 1.597, 19.279], [9.763, 3.219, 23.086], [2.765, 9.94, 21.7], [9.708, 6.708, 19.312], [6.26, 3.215, 23.086], [6.546, 2.404, 17.399], [1.014, 7.173, 23.46], [9.767, 8.468, 23.088], [4.353, 9.988, 17.87], [2.764, 1.967, 21.501], [4.488, 5.918, 19.897], [4.513, 0.553, 21.986], [4.511, 5.802, 21.979], [10.014, 10.082, 19.044], [6.267, 7.213, 21.497], [4.747, 3.154, 19.185], [8.009, 1.92, 23.457], [1.012, 8.299, 16.912], [5.959, 6.664, 14.649], [2.859, 2.07, 19.278], [8.014, 7.17, 23.453], [1.013, 5.806, 21.983], [6.031, 4.78, 19.214], [1.01, 4.367, 23.512], [6.414, 10.311, 18.185], [1.232, 3.252, 19.014], [3.002, 8.706, 16.688], [4.512, 4.361, 23.507], [1.134, 4.841, 17.701], [2.598, 6.38, 17.58], [9.77, 1.969, 21.502], [2.764, 8.466, 23.086], [3.472, 5.462, 14.956], [7.581, 3.346, 19.643], [1.1, 5.919, 19.858], [8.278, 0.734, 19.878], [8.012, 4.363, 23.508], [7.752, 6.054, 19.763], [9.766, 9.94, 21.699], [5.654, 5.37, 17.381], [9.18, 1.964, 17.721], [6.263, 4.687, 21.694], [2.788, 7.239, 19.442], [1.024, 8.431, 19.109], [4.515, 7.168, 23.453], [2.762, 7.217, 21.499], [9.774, 7.219, 21.5], [5.685, 8.172, 16.987], [8.012, 5.802, 21.982], [4.194, 8.571, 19.294], [2.76, 4.689, 21.697], [8.013, 0.552, 21.986], [4.516, 9.61, 23.511], [8.012, 9.612, 23.512], [1.016, 9.615, 23.516], [4.297, 6.977, 16.086], [10.429, 6.654, 17.398], [4.015, 0.44, 13.115], [8.221, 3.645, 15.808], [2.965, 3.669, 16.879], [8.787, 8.483, 19.098], [6.525, 8.234, 19.434], [4.849, 3.432, 17.102], [9.557, 4.171, 14.135], [3.136, 10.22, 14.946], [0.058, 9.982, 17.202], [6.28, 0.575, 12.583], [9.593, 1.363, 13.482], [7.534, 5.897, 16.163], [4.337, 5.483, 12.169], [8.858, 8.206, 13.243]]}, "structure_after_r2SCAN": {"cell_angstrom": [10.5, 10.5, 29.0], "elements": "Si Si Si O O Si O Si O O O O O Si O Si O Si O O O Si O O Si O O O O O Si Si Si O Si Si O Si O O O O Si O Si O O O O O Si Si O O O Si Si O O O Si O O Si O O O O O O O O O O Hf O Hf Hf Hf O O Hf O O O O O O Hf Hf O Hf Hf O O Hf Hf O O Hf Hf Hf O O O Hf O Hf O Hf Hf O O O O O Hf O O Hf O O O O O O O O O O Hf O O O O O Hf O O Hf O O O Hf O O O O O Ca Li Ca Ca O Ca Li Ca Ca O", "tags": "011111111000010101011101111100100011001111100111110000000001000010010111211122221121122112212122121221212111221211121122111121211211222121222221111111111111111", "positions_angstrom": [[6.223, 4.49, 6.852], [6.02, 4.404, 9.942], [8.302, 2.631, 11.029], [2.269, 1.949, 11.714], [9.276, 6.247, 14.656], [1.087, 5.694, 11.173], [0.885, 5.011, 9.73], [9.286, 7.521, 11.768], [10.167, 6.094, 11.888], [4.187, 0.811, 6.202], [7.568, 8.087, 6.304], [6.368, 3.982, 8.38], [7.666, 4.291, 6.104], [2.645, 4.11, 15.38], [9.73, 7.758, 7.785], [3.188, 0.621, 11.731], [4.166, 2.169, 8.396], [5.627, 7.917, 13.633], [9.373, 4.705, 8.039], [8.247, 2.374, 12.611], [2.784, 0.965, 17.523], [8.002, 2.349, 16.357], [4.89, 8.663, 6.657], [10.387, 8.622, 11.317], [9.345, 7.835, 14.608], [7.366, 3.9, 10.716], [8.323, 8.431, 15.726], [5.619, 7.482, 12.051], [3.679, 10.112, 8.495], [10.27, 10.38, 7.512], [7.272, 10.315, 9.686], [9.988, 9.17, 8.526], [6.169, 7.696, 7.113], [6.127, 0.39, 8.677], [6.501, 7.569, 10.434], [1.757, 3.023, 12.823], [9.416, 6.224, 5.755], [9.2, 7.764, 6.25], [9.699, 3.086, 10.284], [1.866, 4.614, 12.153], [1.103, 4.621, 15.572], [8.082, 7.193, 10.782], [1.367, 8.651, 10.672], [8.571, 9.499, 9.203], [10.389, 3.931, 9.051], [1.945, 7.096, 10.949], [7.729, 1.168, 10.493], [4.769, 3.844, 10.762], [0.329, 2.633, 13.342], [4.089, 8.038, 14.245], [9.216, 4.729, 6.409], [3.746, 9.859, 6.875], [6.428, 7.874, 8.736], [5.076, 3.48, 6.247], [2.205, 9.547, 6.335], [0.645, 10.102, 6.179], [0.906, 2.618, 6.51], [0.977, 9.071, 9.146], [0.717, 1.18, 5.707], [5.846, 6.02, 10.207], [3.995, 2.358, 6.776], [5.842, 6.102, 6.814], [2.51, 2.918, 6.384], [4.596, 0.791, 9.158], [4.451, 0.833, 10.724], [0.59, 2.769, 8.13], [10.373, 3.712, 5.833], [2.327, 9.769, 11.344], [10.183, 8.895, 5.484], [0.368, 8.418, 14.778], [6.561, 9.319, 10.769], [2.786, 3.071, 14.102], [9.679, 4.971, 21.442], [7.921, 0.993, 15.429], [6.792, 9.816, 15.933], [9.602, 4.901, 18.308], [0.93, 0.836, 21.735], [6.179, 8.745, 22.832], [2.675, 3.498, 22.834], [6.179, 10.218, 21.443], [6.386, 9.329, 13.927], [9.519, 3.082, 19.226], [6.178, 2.246, 21.25], [0.756, 1.058, 19.617], [4.933, 0.137, 15.821], [4.427, 2.201, 23.207], [0.929, 2.206, 23.208], [4.455, 0.99, 19.526], [6.344, 1.826, 19.028], [9.679, 3.5, 22.835], [2.68, 10.221, 21.449], [9.642, 6.984, 19.085], [6.176, 3.497, 22.834], [6.559, 2.544, 17.117], [0.929, 7.454, 23.208], [9.682, 8.749, 22.836], [4.279, 10.168, 17.699], [2.679, 2.249, 21.249], [4.429, 6.163, 19.661], [4.428, 0.834, 21.734], [4.426, 6.083, 21.728], [9.9, 10.404, 18.726], [6.182, 7.495, 21.245], [4.776, 3.389, 18.912], [7.925, 2.202, 23.206], [0.941, 8.558, 16.706], [6.079, 6.675, 14.602], [2.848, 2.381, 18.826], [7.93, 7.452, 23.201], [0.928, 6.088, 21.732], [5.992, 5.019, 19.068], [0.925, 4.648, 23.261], [6.365, 10.504, 17.989], [1.127, 3.501, 18.85], [2.958, 8.776, 16.625], [4.427, 4.643, 23.256], [1.055, 5.08, 17.548], [2.686, 6.408, 17.446], [9.685, 2.251, 21.251], [2.68, 8.747, 22.834], [3.698, 5.276, 14.978], [7.527, 3.585, 19.381], [1.025, 6.183, 19.618], [8.184, 0.99, 19.651], [7.927, 4.644, 23.257], [7.698, 6.314, 19.536], [9.681, 10.221, 21.448], [5.674, 5.535, 17.19], [9.167, 2.064, 17.539], [6.178, 4.968, 21.442], [2.727, 7.507, 19.193], [0.942, 8.686, 18.856], [4.43, 7.45, 23.201], [2.678, 7.498, 21.248], [9.689, 7.5, 21.248], [5.678, 8.284, 16.897], [7.928, 6.083, 21.73], [4.154, 8.814, 19.179], [2.676, 4.971, 21.446], [7.928, 0.833, 21.735], [4.431, 9.891, 23.259], [7.927, 9.893, 23.26], [0.931, 9.897, 23.264], [4.386, 6.93, 16.046], [10.431, 6.881, 17.186], [4.023, 0.467, 13.059], [8.312, 3.679, 15.53], [2.981, 3.584, 16.902], [8.734, 8.742, 18.816], [6.481, 8.453, 19.206], [4.978, 3.668, 16.855], [9.461, 4.318, 13.74], [3.11, 10.094, 14.754], [-0.012, 10.227, 16.894], [6.269, 0.618, 12.552], [9.334, 1.509, 13.846], [7.699, 5.879, 16.106], [4.354, 5.451, 12.16], [8.752, 8.183, 13.122]]}, "run_times": ["melt and quench of 2 cells with the learned potential PET-MAD, 64 runs (159 atoms): 1,928 to 5,851 s each on 4 vCPUs (AMD EPYC, Intel Xeon).", "r²SCAN relaxation, 124 runs (159 atoms): 124 to 1,254 s each on 16 vCPUs (AMD EPYC, Intel Xeon).", "HSE06 single point, 4 runs (159 atoms): 362 to 1,818 s each on 16 vCPUs (AMD EPYC, Intel Xeon)."]}